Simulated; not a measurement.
{"formula": "Cs2NbI5Br", "space_group": "I4mm", "property": "band gap", "method": {"name": "HSE06, without phonons or spin–orbit coupling", "program": "dft", "known_error": "In our one test on a magnet of a 4d or 5d metal HSE06's gap was about 2 eV wider than the measured one, and in 44 magnetic insulators of 3d metals it missed by 0.7 eV on average."}, "notes": ["Whether the gap is direct is judged in the zone of the magnetic cell, which is twice as large as the crystal's primitive cell and folds its bands.", "Spin–orbit coupling, which is left out, may narrow this gap.", "In our tests on 207 iodides, it took 0.2 eV off the gap in the median, and up to 0.5.", "An atomic sphere holds only a third to three quarters of a 4d or 5d ion's spin.", "The remaining notes are on the crystal's structure and ground state.", "r²SCAN+rVV10 can choose the wrong magnetic order, or give one to a crystal that really has none."], "structure": {"cell": {"a": 8.286, "c": 10.782}, "sites": [["Cs", "4b", 0, 0.5, 0], ["Nb", "2a", 0, 0, 0.2457], ["I", "2a", 0, 0, 0.503], ["I", "8c", 0.2419, 0.2419, 0.2501], ["Br", "2a", 0, 0, 0.0112]], "relaxed_in": "r²SCAN+rVV10", "starting_structure": "a calculated one from the Alexandria database"}, "values": {"band_gap_eV": 1.33, "gap_type": "direct", "least_direct_gap_eV": 1.33, "band_gap_with_spin_orbit_eV": null, "sizes_of_the_largest_moments_within_atomic_spheres_μB": {"Nb": 0.69}}, "ground_state": {"method": "r²SCAN+rVV10", "program": "dft", "energy_above_hull_meV_per_atom": 0, "band_gap_eV": 0.38, "band_gap_with_spin_orbit_eV": 0.36, "magnetic_order": "antiferromagnetic"}, "notes_on_the_results": {"notes": ["HSE06 with spin–orbit coupling isn't set up here for magnets. The change that the coupling makes in r²SCAN+rVV10 would leave a gap of 1.31 eV, but what it does to this partly filled shell there needn't hold in HSE06."]}, "run_times": {"this_property": ["HSE06 single point with band energies (18 atoms, 16 k-points, bands at 7 k-points, spin-polarised): 61 s on 32 vCPUs (AMD EPYC)."]}}